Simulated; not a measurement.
{"formula": "Na2TlHgCl6", "space_group": "R3", "property": "orbital make-up of the electronic states", "method": {"name": "r²SCAN+rVV10, with Löwdin's projections of the states", "program": "our DFT code", "known_error": "In our tests on 61 crystals, our DFT code and VASP agreed within 0.05 eV on a centre and 1 point on a share nine times in ten, but another choice of orbitals often changes a share by 10 to 60% of itself, and typically moves a centre by 0.1 eV, or by 0.3 for an early metal's d and 0.7 for a metal's p."}, "notes": ["Our DFT code projects the states on free atoms' orbitals, made orthogonal by Löwdin's method, and our own script averages over energy, so counts and shares are approximate.", "A shell's centre is the mean energy of the middle 80% of its filled states, over all its element's atoms, and its marks are the means around their 10% and 90% points. Its count includes its share of the bonds, so a formally empty shell has one too.", "Energies are from the Fermi level, and states are counted down to −17 eV. A shell may have gaps between its marks, so its centre is a mean and needn't be a level. Weight in a distant band can pull a mark far out, and the centre too.", "Densities of states are of both spins, and are converged to about 5%, except beside narrow peaks and in dips. Those at the Fermi level are averaged over about 0.1 eV, so beside a steep edge they take in its tail.", "The rest of the states lies in shells that aren't named, such as most elements' outer s, or in no orbital, as between the atoms. Most metals' empty p shells aren't projected on, so their neighbours' counts and shares take in part of that weight.", "These states are calculated without spin–orbit coupling, which would split Hg 5d and Tl 6p.", "The remaining notes are on the crystal's structure and ground state.", "Without a U, r²SCAN+rVV10 can turn an insulating oxide or halide with moments into a metal.", "r²SCAN+rVV10 can give a metal moments that are too large, or that the real one lacks, and can choose the wrong order."], "caution": "The crystal's structure or ground state is in some doubt; see the notes after the results.", "structure": {"cell": {"a": 6.914, "c": 18.818}, "sites": [["Na", "3a", 0, 0, 0], ["Na", "3a", 0, 0, 0.4971], ["Tl", "3a", 0, 0, 0.1972], ["Hg", "3a", 0, 0, 0.6956], ["Cl", "9b", 0.0283, 0.3441, 0.7638], ["Cl", "9b", 0.0359, 0.6717, 0.2679]], "relaxed_in": "r²SCAN+rVV10", "starting_structure": "a calculated one from the Alexandria database"}, "values": {"filled_shells": {"Tl 6s": {"electrons_per_atom": 1.5, "centre_eV": -4.71, "lower_mark_eV": -8.3, "upper_mark_eV": -0.1}, "Tl 6p": {"electrons_per_atom": 1.1, "centre_eV": null, "lower_mark_eV": null, "upper_mark_eV": -2.8}, "Hg 5d": {"electrons_per_atom": 10.0, "centre_eV": -6.52, "lower_mark_eV": -6.9, "upper_mark_eV": -4.7}, "Cl 3p": {"electrons_per_atom": 5.6, "centre_eV": -2.91, "lower_mark_eV": -4.8, "upper_mark_eV": -2.0}}, "states_at_the_fermi_level_per_eV_per_atom": 0.31, "mean_states_per_eV_per_atom_in_ranges_from_the_fermi_level": {"−1.5 to 0 eV": 0.067, "−0.3 to 0 eV": 0.24, "0 to 0.3 eV": 0.33, "0 to 1.5 eV": 0.067}, "shares_at_the_fermi_level_percent": {"Cl 3p": 53, "Tl 6s": 40, "Hg 5d": 1, "the rest": 5}, "states_at_the_fermi_level_per_eV_per_atom_of_its_element": {"Tl 6s": 1.23, "Tl 6p": 0.012, "Hg 5d": 0.043, "Cl 3p": 0.27}}, "ground_state": {"method": "r²SCAN+rVV10", "program": "our DFT code", "energy_above_hull_meV_per_atom": 75, "magnetic_order": "antiferromagnetic", "kind_of_order_is_decided_in_this_method": false}, "notes_on_the_results": {"notes": ["Part of Tl 6p lies far down, among the s bands, which pull its lower mark down to −15.4 eV, and can pull its centre too, which comes out at −7.17 eV, so neither is given as a value.", "Within 1.5 eV of the Fermi level the density of states, per eV and atom and averaged over about 0.1 eV, is highest (0.39) at +0.10 eV. It stays above half of that from −0.23 to +0.23 eV. Within 1.5 eV of the Fermi level it is lowest (0.000) at +1.10 eV.", "The remaining notes are on the crystal's structure and ground state.", "The magnetic order is undecided, since the lowest states are too close to rank with confidence.", "By the formula's charges, its Tl has a partly filled s shell, so in the real crystal those ions may split into two valences, and have no moments. In our tests the lowest forms of BaBiO₃, SrBiO₃ and BiO₂ had two Bi sites and no moments."]}, "run_times": {"this_property": ["Our DFT code, r²SCAN+rVV10 single point with density of states (20 atoms, 100 k-points, 630-point k-mesh for the density of states, spin-polarised): 5.5 min on 16 vCPUs (AMD EPYC)."]}}